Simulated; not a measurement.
{"formula": "HoVO4", "space_group": "I4_1/amd", "property": "the elastic constants, and the bulk, shear and Young's moduli", "method": {"name": "small strains, starting from the crystal as relaxed in vdW-DF2", "program": "VASP 6.6.1", "run_in": "vdW-DF2", "as_run": ["VASP strained the relaxed crystal, in vdW-DF2."], "in_general": "The cell is strained slightly along each independent direction, its atoms are relaxed, and the elastic constants are read from the stresses, in the ground state's own method and magnetic order. The moduli are Hill's means for a dense polycrystal at 0 K. They say how a perfect crystal gives at first, and nothing of when it yields or breaks. Our DFT code, VASP or ABINIT gives the forces and stresses, and our own scripts fit the constants to them. Outside our DFT code they also relax the atoms, and they correct VASP's stress for its cutoff.", "caveats": ["Our PAW files hold the 4f electrons of Ho in the core, as those of a trivalent ion, so its 4f moments and levels are left out unless a method treats that shell by name."]}, "notes": ["VASP strained the relaxed crystal, in vdW-DF2."], "caution": "Some of these results are doubtful; see the notes after them.", "values": {"bulk_modulus_in_GPa": 128, "shear_modulus_in_GPa": 51, "Young's_modulus_in_GPa": 134}, "structure": {"origin_choice": 2, "cell": {"a": 7.244, "c": 6.424}, "sites": [["Ho", "4a", 0, 0.75, 0.125], ["V", "4b", 0, 0.25, 0.375], ["O", "16h", 0, 0.0652, 0.2016]], "relaxed_in": "vdW-DF2", "starting_structure": "a measured one from the Crystallography Open Database"}, "notes_on_the_results": {"notes": ["Elastic constants in GPa (atoms relaxed under strains of about 1%, x along a and y in the plane of a and b): C₁₁ = 235, C₁₂ = 44.4, C₁₃ = 79.9, C₃₃ = 281, C₄₄ = 45.4, C₆₆ = 19.5.", "A polycrystal, by Hill's mean: bulk modulus 128 GPa, shear modulus 50.6 GPa, Young's modulus 134 GPa, Poisson's ratio 0.32. The crystal is so anisotropic that the mean is only a rough guide, since Reuss's and Voigt's bounds put the shear modulus between 42.6 and 58.6 GPa."]}, "run_times": {"this_calculation": ["The learned potential PET-OMat, finite-difference Hessian to precondition DFT's relaxation, 4 runs (12 atoms): 12 to 14 s each on 4 vCPUs (AMD EPYC), summing to 53 s.", "VASP, vdW-DF2 relaxation in a fixed cell for the elastic constants, 4 runs (12 atoms, 5×5×5 k-mesh): from 2.2 min (2 steps) to 6.0 min (4 steps) on 16 vCPUs (AMD EPYC), summing to 14 min.", "Together these used 3.9 vCPU-hours."]}}